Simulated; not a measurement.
{"formula": "LaPdAgZn", "space_group": "R3m", "property": "electric field gradients and quadrupole couplings", "method": {"name": "r²SCAN", "program": "our DFT code", "known_error": "In our tests on 74 crystals, 83 quadrupole couplings of various elements lay typically 10% from the measured ones, and within 25% four times in five, though small ones can be far off."}, "notes": ["The gradients are for atoms at rest. Vzz is the tensor's principal value of largest size. A coupling is the size of eQVzz/h, for the isotope's tabulated quadrupole moment Q (Stone, IAEA, INDC(NDS)-0833, 2021).", "The gradient at Pd is what is left of large parts that cancel. In our repeats of gradients over 0.3 × 10²¹ V/m² that passed our other checks, our DFT code's and VASP's sizes differed by over a quarter at 3 of 36 sites of Pd and 12 of 55 of Pt."], "caution": "Some of these results are doubtful; see the notes after them.", "structure": {"cell": {"a": 4.499, "c": 14.798}, "sites": [["La", "3a", 0, 0, 0], ["Pd", "3a", 0, 0, 0.2106], ["Ag", "3a", 0, 0, 0.7919], ["Zn", "3a", 0, 0, 0.5169]], "relaxed_in": "r²SCAN", "starting_structure": "a calculated one from the Alexandria database"}, "values": {"sites": {"La": {"Vzz_1e21_V_per_m2": -6.48, "asymmetry": 0.0, "Vzz_axis": "along c (along its bonds to Ag and Pd)", "isotope": "139La", "quadrupole_coupling_size_MHz": 32.3, "highest_NQR_line_MHz": 6.92}, "Pd": {"Vzz_1e21_V_per_m2": 9.92, "asymmetry": 0.0, "isotope": "105Pd", "quadrupole_coupling_size_MHz": 158, "highest_NQR_line_MHz": 47.5}, "Ag": {"Vzz_1e21_V_per_m2": 9.98, "asymmetry": 0.0}, "Zn": {"Vzz_1e21_V_per_m2": 7.57, "asymmetry": 0.0, "isotope": "67Zn", "quadrupole_coupling_size_MHz": 22.3, "highest_NQR_line_MHz": 6.7}}}, "ground_state": {"method": "r²SCAN", "program": "our DFT code", "energy_above_hull_meV_per_atom": 63, "magnetic_order": "none"}, "notes_on_the_results": {"notes": ["At Pd, Ag and Zn, a coarser mesh of k-points may change the gradient by up to a quarter, or by 0.04 × 10²¹ V/m² where it is small."]}, "run_times": {"this_property": ["Our DFT code, r²SCAN single point with electric field gradients, 2 runs (4 atoms): 24 s (5,488 k-points) and 63 s (12,800 k-points) on 16 vCPUs (Intel Xeon)."]}}